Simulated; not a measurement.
{"formula": "Cu2AlCl6", "space_group": "Ibam", "property": "magnetic ground state among collinear orders", "method": {"name": "r²SCAN+rVV10", "program": "dft", "known_error": "On oxides and halides that come out as metals without a U in our tests, it told rightly whether a magnet has a net moment or is an antiferromagnet in 25 of 44, and gave moments to 32 of 38 that have no magnetic order. Its competing phases and elements may have used any of our builds. Put on one zero, their energies agreed within 0.13 meV per atom in nine of ten, but about one magnetic run in fifty ended in another state."}, "notes": ["The moments are spins alone, and a site's is that within a sphere whose radius is about 0.4 of its atom's shortest bond.", "A label such as Cl1 counts that element's sites, in the structure's order.", "r²SCAN binds monovalent Cu in halides too weakly against divalent Cu and the metal, by 0.3 to 0.5 eV for each Cu atom in our tests against measurement. So it makes the real CuCl, CuBr and CuI unstable, and halides with less Cu too stable.", "Without a U, r²SCAN+rVV10 can turn an insulating oxide or halide with moments into a metal.", "r²SCAN+rVV10 can give a metal moments that are too large, or that the real one lacks, and can choose the wrong order."], "caution": "Some of these results are doubtful; see the notes after them.", "values": {"magnetic_order": "ferromagnetic", "kind_of_order_is_decided_in_this_method": false, "net_moment_μB_per_formula_unit": 1.0, "magnetisation_T": 0.053, "site_moments_μB": {"Cu": 0.36, "Cl1": 0.06}, "spin_polarisation_at_fermi_level_percent": -100, "whole_band_gap_of_the_insulating_spin_eV": 4.08, "list_of_orders": [{"order": "parallel spins", "energy_meV_per_magnetic_atom": 0}, {"order": "spins opposed in none of the Cu–Cu pairs at 3.28 Å, all at 4.80 Å and all at 6.08 Å", "energy_meV_per_magnetic_atom": 0.6}, {"order": "spins opposed in none of the Cu–Cu pairs at 3.28 Å, none at 4.80 Å and all at 6.08 Å", "energy_meV_per_magnetic_atom": 2.0}, {"order": "spins opposed in none of the Cu–Cu pairs at 3.28 Å, all at 4.80 Å and none at 6.08 Å", "energy_meV_per_magnetic_atom": 2.6}, {"order": "spins opposed in all of the Cu–Cu pairs at 3.28 Å, all at 4.80 Å and all at 6.08 Å (0.2 μB on Cu)", "energy_meV_per_magnetic_atom": 29}]}, "structure": {"cell": {"a": 6.003, "b": 12.098, "c": 12.053}, "sites": [["Cu", "8j", 0.0661, 0.1956, 0], ["Al", "4a", 0, 0, 0.25], ["Cl", "8j", 0.2183, 0.3615, 0], ["Cl", "16k", 0.2231, 0.106, 0.1584]], "relaxed_in": "r²SCAN+rVV10", "starting_structure": "a calculated one from the Alexandria database"}, "ground_state": {"method": "r²SCAN+rVV10", "program": "dft", "energy_above_hull_meV_per_atom": 47}, "notes_on_the_results": {"notes": ["By their coarse meshes of k-points, the list's energies can be several meV off.", "The polarisation is averaged over about 0.1 eV, and is negative since it favours the minority spin.", "The crystal's relaxation began in space group C2/c with 18 atoms in the primitive cell, and ended within 0.03 Å of the higher symmetry of space group Ibam.", "The magnetic order is undecided, since the lowest states are too close to rank with confidence. One of them has opposed spins and no net moment, and the values are for another.", "This is the lowest state found from 16 collinear starts. The list's distances and energies, per Cu, are from rougher runs with fewer k-points, on the structure relaxed from parallel spins. With the two compared states relaxed and with the full k-points, the best other state lies 0.4 meV per Cu higher. The list leaves out further states, from +15.4 up.", "It is a half-metal, with its gap in the majority spin."]}}